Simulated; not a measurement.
{"formula": "La6Mg3N", "space_group": "R-3m", "property": "electric field gradients and quadrupole couplings", "method": {"name": "r²SCAN", "program": "dft", "known_error": "These runs use the DFT code's usual PAW data, as the ground state did."}, "notes": ["The gradients are for atoms at rest. Vzz is the tensor's principal value of largest size. A coupling is the size of eQVzz/h, for the isotope's tabulated quadrupole moment Q (Stone, IAEA, INDC(NDS)-0833, 2021). A site's number counts its element's sites in the structure's order.", "The gradients are those of the magnetic state, whose order, uneven filling of the orbitals or slight distortion can give a site a gradient or an asymmetry that the structure's symmetry forbids. Where it makes a site's atoms differ, the largest is given. An NQR line leaves out the hyperfine field of that order, which would split it."], "caution": "Some of these results are doubtful; see the notes after them.", "values": {"sites": {"La1": {"Vzz_1e21_V_per_m2": -11.3, "asymmetry": 0.0, "isotope": "139La", "quadrupole_coupling_size_MHz": 56.3, "highest_NQR_line_MHz": 12.1}, "La2": {"Vzz_1e21_V_per_m2": -9.41, "asymmetry": 0.01, "isotope": "139La", "quadrupole_coupling_size_MHz": 46.9, "highest_NQR_line_MHz": 10.0}, "Mg": {"Vzz_1e21_V_per_m2": 0.7, "asymmetry": 0.87, "isotope": "25Mg", "quadrupole_coupling_size_MHz": 3.37, "highest_NQR_line_MHz": 0.911}, "N1": {"Vzz_1e21_V_per_m2": -0.17, "asymmetry": 0.0, "Vzz_axis": "along c", "isotope": "14N", "quadrupole_coupling_size_MHz": 0.085, "highest_NQR_line_MHz": 0.064}, "N2": {"Vzz_1e21_V_per_m2": -0.1, "asymmetry": 0.0, "Vzz_axis": "along c", "isotope": "14N", "quadrupole_coupling_size_MHz": 0.048, "highest_NQR_line_MHz": 0.036}}}, "structure": {"cell": {"a": 10.965, "c": 17.445}, "sites": [["La", "18h", 0.1067, 0.8933, 0.4137], ["La", "18h", 0.1104, 0.8896, 0.082], ["Mg", "18h", 0.1073, 0.8927, 0.7521], ["N", "3a", 0, 0, 0], ["N", "3b", 0, 0, 0.5]], "relaxed_in": "r²SCAN", "starting_structure": "a calculated one from the Alexandria database"}, "ground_state": {"method": "r²SCAN", "program": "dft", "energy_above_hull_meV_per_atom": 93, "magnetic_order": "ferromagnetic", "kind_of_order_is_decided_in_this_method": false}, "notes_on_the_results": {"notes": ["At N2, a coarser mesh of k-points changes the gradient by 8%.", "By Löwdin's projections in the DFT code, N1's p orbital along the axis of Vzz holds 1.35 electrons, and the two across it 1.35 each on average; N2's p orbital along the axis of Vzz holds 1.35 electrons, and the two across it 1.35 each on average. These counts move charge from anions to cations, so they compare only between sites with like neighbours, and to about 0.03 electron. In our tests an imbalance of under 0.2 electron followed the gradient poorly.", "At La1, La2 and Mg, a coarser mesh of k-points may change the gradient by up to a quarter, or by 0.04 × 10²¹ V/m² where it is small.", "Where the asymmetry is near 1, Vzz's sign and axis say little.", "The remaining notes are on the crystal's structure and ground state.", "The magnetic order is undecided, since a rougher run with opposed spins, which are slight within the atomic spheres, ended near or below parallel spins and wasn't followed up. DFT often gives a metal weak moments that the real one lacks, so this one's may not be real."]}, "run_times": {"this_property": ["r²SCAN single point with electric field gradients (20 atoms, 400 k-points, spin-polarised): 3.9 min on 16 vCPUs (Intel Xeon).", "r²SCAN single point with electric field gradients on a coarser k-mesh as a check (20 atoms, 175 k-points, spin-polarised): 7.5 min on 4 vCPUs (Intel Xeon).", "r²SCAN single point, 2 runs (20 atoms, 175 k-points, spin-polarised): 87 s to 3.6 min each on 16 vCPUs (Intel Xeon).", "Together these used 2.9 vCPU-hours."]}}